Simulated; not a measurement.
{"step": "H2* + Cl* → HCl* + H*", "covered_by": "I*, 6 in the cell, or 6.0 a nm²", "face": "Rh(111)", "about": "Part of a network of reactions for the thermal atomic layer deposition of Rh on itself. The slab was cut from the crystal at rev-vdW-DF2's lattice (a = 3.811 Å), and is 6.6 Å thick, with its lowest 50% of atoms held. In rev-vdW-DF2's tests of this slab with Cl, CO and an adatom, a finer k-mesh than the energies' moved an energy of adsorption by up to 0.01 eV (0.6%), a wider cell (where the site was the same) by 0.04 eV (2.1%), and more held layers by 0.06 eV (3.0%), where the percentages are of those energies' mean size. The clean slab has no moment in rev-vdW-DF2, but r²SCAN+rVV10 has a magnetic state that is 3 meV an atom lower, which isn't used.", "method": "Plane-wave PAW DFT in our DFT code. rev-vdW-DF2 made the structures and vibrations, from starts that learned potentials proposed, and r²SCAN+rVV10, optB88-vdW and RPBE are single points on those structures. optB88-vdW is close kin to rev-vdW-DF2, so their agreement shows little. RPBE has no dispersion, so it binds large fragments too weakly, to the slab and to each other. A star marks what is adsorbed. Energies are electronic, with no zero-point energy unless they say so. PET-MAD ran with D3 dispersion. The slab is Rh64, with its lowest 32 atoms held, in a cell of 1.01 nm² by 25 Å, with a dipole correction. Its k-mesh is 2×2 shifted for structures and 3×3 shifted for energies, which are extrapolated from a Gaussian smearing of 0.2 eV. Each energy had a search for lower electronic states. rev-vdW-DF2's also tested for a magnet, and the other methods have spin only where it found one. In a bond or a structure the slab's atoms are marked (s) and the layer's (l), and z is from the slab's highest atom under the layer alone. Atoms count as bonded within 1.22 times the sum of their covalent radii plus 0.1 Å, and hollows of different stacking aren't told apart. Wavenumbers are with the slab held still, so by the reduced mass the stretch of a bond to one of its atoms is too low, by up to about half where that atom is much the lighter. The layer is held still too, so the stretch of a heavy atom's bond to one of its light atoms can be several times too low. The layer's copies are spectators, and whatever the equation names is added to them. Every structure has that same count, which stay whole on the slab but are arranged anew, and its energy is taken against the layer alone, as its own search arranged it, which needn't be the lowest way. What is added can squeeze the spectators into the rest of a small cell, which can cost more than on a wide face at this coverage. Only a metal atom that is added, bare or in a complex, may bond to spectators, and not if one of its ligands is their like. Any other bond to one counts as another species, and so as another step. Whether such a layer would form, or last at a process's temperature, isn't tested here. Each reactant and product is at its lowest found, in a cell of its own with the whole layer. But H2* was sought by landing the free molecule, so a lower form may lie behind a barrier. A path may pass through such a form, and the values still count from the given one.", "the_layer_alone_in_rev-vdW-DF2": {"copies_by_their_bonds": {"I to 3 Rh": 4, "I to 1 Rh": 1, "I to 2 Rh": 1}}, "search": "The learned potential PET-MAD began 36 scans and 80 guesses with the bonds half made, and refined the lowest. DFT tried 1 of its lowest paths, and a lower one may exist. Moves between sites, of the spectators too, are taken to be faster than the step.", "known_errors": ["Against 15 barriers of small molecules on Ru, Rh, Ir and NiAl, derived from measurements (three are those of functionals that match molecular beams, one of them RPBE), the mean absolute error was 0.41 eV (46% of the mean size) in rev-vdW-DF2, 0.50 (55%) in r²SCAN+rVV10, 0.35 (39%) in optB88-vdW and 0.16 (18%) in RPBE. On average rev-vdW-DF2 put the 7 from the gas 0.56 eV (77%) too low, the 5 splittings on the surface 0.29 eV (31%) too low and the 3 recombinations 0.28 eV (22%) too high. In rev-vdW-DF2, 29 differences between them of over 0.2 eV (0.87 on average) were 58% off, and 86% had the right sign. So rev-vdW-DF2 missed our pass mark (0.2 eV and 25%, with differences under 50% off and 85% right in sign). RPBE met it. Trends between faces are barely tested. No measured case had a halogen, a precursor or a large ligand, or was on Mo or a silicide.", "That check is of clean faces. Among spectators only two values were checked, water's binding among O on Ru and CO's barrier to burning among O on Rh (with 0.44 of a layer, against the measured 0.5), and the mean absolute error was 0.18 eV (20% of the mean size) in rev-vdW-DF2, 0.33 (37%) in r²SCAN+rVV10, 0.18 (21%) in optB88-vdW and 0.27 (30%) in RPBE. These are too few for a pass.", "A lower arrangement may exist. A fragment that is no step's reactant has seldom had such a start.", "Of 161 random states and tops on covered faces, a search twice as long from another seed found one lower by over 0.1 eV for 29 (18%), by 1.12 eV at most, and only a higher one for 25. It found one for 1 of the 2 that had none.", "In 14 random cases with no spin in the narrower cells, VASP's r²SCAN+rVV10 gave the saddles' heights over their two ends within 0.008 eV of this program's on average (1.0% of their mean size), and 0.04 eV at worst."], "outcome": "The top is a saddle that was converged on DFT's forces, with a negative curvature along its mode. DFT relaxations from its two sides gave the structures before and after it. Those could stop at 0.05 eV/Å, so either may be a shelf and no true minimum. It's the highest point of a path of several stages, not all of which DFT followed. The reactants are still whole on both sides of this saddle, so it only changes how they're bound. ", "top_above_the_reactants_eV": {"covered": {"rev-vdW-DF2": 1.05, "r²SCAN+rVV10": 1.23, "optB88-vdW": 0.97, "RPBE": 0.99, "range": "0.26 eV, 25% of their mean size (0.26 eV without RPBE)"}}, "top_above_the_products_eV": {"covered": {"rev-vdW-DF2": 0.75, "r²SCAN+rVV10": 0.79, "optB88-vdW": 0.67, "RPBE": 1.0, "range": "0.33 eV, 41% of their mean size (0.12 eV without RPBE)"}}, "reaction_energy_eV": {"covered": {"rev-vdW-DF2": 0.3, "r²SCAN+rVV10": 0.44, "optB88-vdW": 0.3, "RPBE": -0.01, "range": "0.45 eV, 171% of their mean size (0.14 eV without RPBE)", "signs": "too near zero to tell"}, "clean": {"rev-vdW-DF2": 0.95, "r²SCAN+rVV10": 1.11, "optB88-vdW": 0.9, "RPBE": 0.76}}, "rates": {"about": "By transition-state theory, at kT/h over the highest in free energy of the top and the two sides, with no tunnelling, diffusion or count of equivalent paths. Where two fragments meet, a constant is per site, and is to be multiplied by both coverages. The adsorbate's atoms vibrate harmonically on a rigid slab, with imaginary modes and those under 50 cm⁻¹ raised to that, which understates the entropy of what is loosely bound. They leave out the layer's own vibrations and the entropy of its arrangements.", "°C": [200, 300, 400], "forward": {"rev-vdW-DF2_zero_point_change_to_the_top_eV": 0.0, "rev-vdW-DF2_prefactor_over_the_top_at_300_°C_per_s": "1.8e+12", "log10_rate_constant_per_s": {"rev-vdW-DF2": [1.0, 3.0, 4.4], "r²SCAN+rVV10": [-0.9, 1.4, 3.1], "optB88-vdW": [1.9, 3.7, 5.0], "RPBE": [1.7, 3.5, 4.9], "range": [2.8, 2.3, 1.9], "range_without_RPBE": [2.8, 2.3, 1.9]}}, "backward": {"rev-vdW-DF2_zero_point_change_to_the_top_eV": 0.03, "rev-vdW-DF2_prefactor_over_the_top_at_300_°C_per_s": "1.3e+12", "log10_rate_constant_per_s": {"rev-vdW-DF2": [3.7, 5.2, 6.3], "r²SCAN+rVV10": [3.3, 4.9, 6.0], "optB88-vdW": [4.6, 6.0, 6.9], "RPBE": [1.1, 3.0, 4.4], "range": [3.5, 3.0, 2.5], "range_without_RPBE": [1.3, 1.1, 0.9]}}}, "in_rev-vdW-DF2": {"apart": {"H2*": "H to 1 Rh (×2)", "Cl*": "Cl to 1 Rh", "HCl*": "no bond to the slab", "H*": "H to 3 Rh"}, "along_the_path": {"before": {"eV_against_the_top_on_the_structures_mesh": -0.8, "parting_H1–H2_Å": 0.75, "forming_H1–Cl3_Å": 3.12, "bonded": "Cl to 1 Rh"}, "top": {"eV_against_the_top_on_the_structures_mesh": 0.0, "parting_H1–H2_Å": 0.76, "forming_H1–Cl3_Å": 2.26, "bonded": "Cl to 1 Rh"}, "after": {"eV_against_the_top_on_the_structures_mesh": -0.4, "parting_H1–H2_Å": 0.9, "forming_H1–Cl3_Å": 2.34, "bonded": "H to 1 Rh (×2); Cl to 1 Rh"}}, "at_the_top": {"bonds_to_the_slab_Å": {"Cl3–Rh(s)": [2.34]}, "own_bonds_Å": {"H1–H2": 0.76}, "bader_charge_e": -0.51, "bader_charges_e": {"H1": 0.01, "H2": -0.04, "Cl3": -0.48}, "work_function_eV": {"the_layer_alone": 4.68, "with_it": 4.9}, "wavenumbers_cm-1": "311i 108 132 234 330 361 406 618 4030", "to_the_nearest_spectators_Å": ["H2–I(l) 2.61", "H2–I(l) 2.93", "Cl3–I(l) 3.41"], "structure_Å": "H1 0.00 0.00 2.37; H2 0.70 0.29 2.38; Cl3 -1.61 -1.59 2.28; Rh(s) -1.16 -1.60 -0.02; I(l) 3.28 0.66 2.61; I(l) 0.06 3.15 2.20; I(l) -1.58 -5.00 2.12"}}, "notes": ["HCl* is bound differently on the clean face (Cl to 1 Rh), so the two faces' values are of unlike states.", "The clean face's top is no saddle.", "The two faces' tops are bound in unlike ways, so their difference includes a change of path."], "doubts": ["Some of these results are doubtful; see the notes after them."], "notes_on_the_results": {"doubts": ["On PET-MAD 30 of 40 starts of H2* on the clean face broke up, so it may split as it lands. Its state is only the lowest that stayed whole."]}, "run_times": ["a search for a fragment's layers with the learned potential PET-MAD (74 atoms): 710 s on 16 vCPUs (AMD EPYC).", "anneals by molecular dynamics, and relaxations with a learned potential, and not DFT (70 atoms): 115 s on one shared H100.", "relaxations with a learned potential, and not DFT (70 atoms): 1 s on one shared H100.", "rev-vdW-DF2 relaxation of a slab in our DFT code, 4 runs (70 atoms): 47 to 115 s each on 16 vCPUs (AMD EPYC).", "rev-vdW-DF2 single point on a slab in our DFT code, with a search for lower electronic states, 4 runs (70 to 73 atoms): 37 to 906 s each on 16 vCPUs (AMD EPYC, Intel Xeon).", "a search for a fragment's poses with the learned potential PET-MAD (66 atoms): 152 s on 16 vCPUs (AMD EPYC).", "a search for a step's saddles with the learned potential PET-MAD, 3 runs (67 to 73 atoms): 1,709 to 4,084 s each on 16 vCPUs (AMD EPYC, Intel Xeon).", "a search for a fragment's poses among spectators with the learned potential PET-MAD (72 atoms): 360 s on 16 vCPUs (AMD EPYC).", "rev-vdW-DF2 search for a saddle and its ends in our DFT code, with the learned potential PET-MAD choosing the steps (73 atoms): 1,395 s on 16 vCPUs (Intel Xeon).", "r²SCAN+rVV10 single point on a slab in our DFT code, with a search for lower electronic states, 2 runs (70 to 73 atoms): 104 to 170 s each on 16 vCPUs (AMD EPYC).", "optB88-vdW single point on a slab in our DFT code, with a search for lower electronic states, 2 runs (70 to 73 atoms): 39 to 57 s each on 16 vCPUs (AMD EPYC).", "RPBE single point on a slab in our DFT code, with a search for lower electronic states, 2 runs (70 to 73 atoms): 46 to 90 s each on 16 vCPUs (AMD EPYC, Intel Xeon).", "rev-vdW-DF2 force constants of an adsorbate by finite differences in our DFT code (73 atoms): 300 s on 16 vCPUs (AMD EPYC)."]}